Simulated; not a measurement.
{"what": "The passage of one Bi atom through monolayer InSe with no defect.", "series": ["Metals through monolayer InSe with no defect (the metal changes)", "Bi through openings in monolayer InSe (the opening changes)", "Bi through sheets with no defect (the sheet changes)"], "method": "Plane-wave PAW DFT in our DFT code, with a smooth cutoff about 450 eV, Gaussian smearing of 0.01 eV, a dipole correction and a search for lower electronic states at each minimum and top. Structures, and every value that names no other method, are from r²SCAN+rVV10 on Γ alone, at its own lattice constant. The values of HSE06+rVV10, rev-vdW-DF2, RPBE are single points at those structures, and not their own minima or saddles. HSE06's rVV10 has our DFT code's own fitted damping. RPBE has no dispersion. Each value under energies includes the change that r²SCAN+rVV10 gave on a Γ-centred 3×3 k-mesh. The periodic cell is neutral, with one guest, and the sheet free-standing, with no substrate, metal film or field. Energies are static, with no zero-point or thermal terms, and with collinear spin and no spin–orbit coupling.", "search": "The learned potential PET-MAD-S 1.6 proposed the structures: it dropped the atom on up to ten spots of each face (or of one, where they're alike) and put it at 16 random places in the sheet, all within 2.9 Å of the cell's middle, and relaxed 5 ways through, of which 3 had their minima relaxed in DFT. The minima and tops given here were then relaxed in r²SCAN+rVV10, with every atom free and the cell fixed, the tops by a climbing elastic band. The atom was also dropped on any of the usual sites that those lacked in r²SCAN+rVV10 itself. The path is the lowest over all those hops, which may be joined through copies by symmetry. Hops that looked far lower than the highest weren't climbed. No path was tried on which the atom stays behind in place of one of the sheet's, so a lower route may exist. The landings and the path were chosen on the coarser k-mesh. In choosing the deepest minimum, two more within 0.15 eV of the lowest were also compared on the finer one.", "lab_check": "The barriers are unchecked, as we found no measured one for a metal's passage through a known opening. Against related measurements, mostly on supported sheets or bulk crystals, r²SCAN+rVV10 missed two of our marks. Taking a top under the free atom's energy plus 0.3 eV as passable, it gave 4 of 5 reported outcomes (3 of them inferred with DFT's help), but not the only one that was blocked, Au at bilayer silica. For K on graphene it gave a binding 46% (0.46 eV) stronger, and a height just over 7% lower, than those on graphite, against marks of 25% and 7%. It met our marks on 6 bond lengths in graphene's holes (1.2% off on average; 4 are EXAFS fits of N-doped carbon powders) and on adatoms' sites and magnetism (5 of 6 right, but not Co's site).", "known_errors": "The search can miss a lower path or minimum. A second one, with other random starts and twice the effort, moved 5 of 58 random cases' barriers by over 0.1 eV: one down by 0.4 eV (53%), and four up by 8 to 14%. Another learned potential led DFT to a barrier over 0.1 eV lower in 2 of 27 (by 4 to 5%), and to such a deeper minimum in 1 of 28 (by 7% of its binding). Cells about twice as large moved 10 barriers by 0.05 eV on average (1.5% of their mean, but 45% of the smallest), and their binding energies by up to 7%, though the cases that depend most on the k-mesh weren't among them. In 4 cases VASP, on the same structures, differed by up to 0.02 eV in the barrier (at most 8%) and up to 0.13 eV in the binding energy (29% of that one).", "definitions": "A minimum counts if the guest has pulled none of the sheet's atoms from its place, or else only where no other was found. A landing is the lowest such one that an atom dropped from that side relaxed into, which can lie within the sheet, or at which the proposed paths stopped at over 3.2 Å from the middle on that side, if the way from there has the same top. A barrier is the path's top over that landing, so it leaves out the energy to get away again afterwards. The binding energy is the free atom's and the empty sheet's, less that of the deepest minimum that counts, which needn't lie on the path. A height is over the sheet's middle plane, as that lies about the atom. The solid metal is rhombohedral Bi. An atom is out of its place if it has lost over half of its bonds or, except at a landing, if the guest has taken its site. Such exchanges weren't searched for, and can lie much deeper.", "empty_sheet": {"cell": "In32Se32", "unstrained_lattice_constant_A": 4.007, "faces_are_alike": true, "widest_straight_channel_radius_to_the_nuclei_A": 2.31, "cell_moment_muB": {"r²SCAN+rVV10": 0.0, "HSE06+rVV10": 0.0, "rev-vdW-DF2": 0.0, "RPBE": 0.0}, "highest_filled_and_lowest_empty_level_from_the_upper_vacuum_eV": {"r²SCAN+rVV10": [-6.32, -4.19], "HSE06+rVV10": [-6.59, -4.11]}}, "free_atom_moment_muB": {"r²SCAN+rVV10": 3.0, "HSE06+rVV10": 3.0, "rev-vdW-DF2": 3.0, "RPBE": 3.0}, "outcome": "In r²SCAN+rVV10 the cell's moment is 3 μB at the upper landing and 1 at the top, so the barrier assumes that the spin changes freely on the way.", "energies": {"barrier_from_above_eV": {"r²SCAN+rVV10": 1.69, "HSE06+rVV10": 1.43, "rev-vdW-DF2": 1.31, "RPBE": 1.92}, "binding_energy_eV": {"r²SCAN+rVV10": 0.27, "HSE06+rVV10": 0.33, "rev-vdW-DF2": 0.36, "RPBE": -0.05}, "top_over_the_free_atom_eV": {"r²SCAN+rVV10": 1.41, "HSE06+rVV10": 1.1, "rev-vdW-DF2": 0.95, "RPBE": 1.97}, "deepest_minimum_over_the_solid_metal_eV": {"r²SCAN+rVV10": 2.27}, "top_over_the_solid_metal_eV": {"r²SCAN+rVV10": 3.96}}, "agreement": {"barrier_from_above": "The 4 functionals span 0.61 eV (36% of r²SCAN+rVV10's value), and agree on the sign.", "binding_energy": "The 4 functionals span 0.41 eV (152% of r²SCAN+rVV10's value), and differ in sign.", "top_over_the_free_atom": "The 4 functionals span 1.02 eV (72% of r²SCAN+rVV10's value), and agree on the sign."}, "rates": {"about": "log₁₀ of the passages a second of an atom at the upper landing, by Arrhenius's law with an assumed, and not calculated, attempt frequency of 10¹³ per second. It leaves out getting away on the far side, and the atom's leaving by easier ways.", "at_100_C": {"r²SCAN+rVV10": -9.8, "HSE06+rVV10": -6.3, "rev-vdW-DF2": -4.7, "RPBE": -12.9, "spread_in_decades": 8.2}, "at_400_C": {"r²SCAN+rVV10": 0.3, "HSE06+rVV10": 2.3, "rev-vdW-DF2": 3.2, "RPBE": -1.4, "spread_in_decades": 4.6}}, "landing_from_above": {"height_A": 5.45, "nearest_neighbours_A": {"Se": [3.61, 3.61, 3.64]}, "guest_hirshfeld_moment_muB": 2.56, "guest_bader_charge_e": 0.11, "largest_move_of_a_sheet_atom_A": 0.02, "cell_moment_muB": {"r²SCAN+rVV10": 3.0, "HSE06+rVV10": 3.0, "rev-vdW-DF2": 3.0, "RPBE": 3.0}, "highest_filled_and_lowest_empty_level_from_the_upper_vacuum_eV": {"r²SCAN+rVV10": [-5.28, -4.16], "HSE06+rVV10": [-5.47, -4.09]}}, "top_of_the_path": {"height_A": 0.64, "nearest_neighbours_A": {"Se": [2.69], "In": [2.96, 3.08]}, "guest_hirshfeld_moment_muB": 0.47, "guest_bader_charge_e": 0.07, "sheet_bonds_opened": ["In–Se from 2.64 to 4.65 Å"], "largest_move_of_a_sheet_atom_A": 1.71, "cell_moment_muB": {"r²SCAN+rVV10": 1.0, "HSE06+rVV10": 1.0, "rev-vdW-DF2": 1.0, "RPBE": 1.0}, "highest_filled_and_lowest_empty_level_from_the_upper_vacuum_eV": {"r²SCAN+rVV10": [-5.19, -4.5], "HSE06+rVV10": [-5.35, -4.41]}, "energy_of_bending_the_sheet_alone_eV": 2.93}, "path": {"about": "From above to below, in r²SCAN+rVV10, without the finer mesh. Energies count from the landing from above, and the images' include the smearing's entropy.", "steps": [{"minimum_eV": 0.0, "height_A": 5.45, "nearest_neighbours_A": {"Se": [3.61, 3.61, 3.64]}}, {"hop": "not climbed, as it looked far lower than the highest"}, {"minimum_eV": 0.35, "height_A": 3.7, "nearest_neighbours_A": {"Se": [2.57], "In": [2.99, 2.99]}}, {"hop": "a copy of another by symmetry", "top_eV": 1.63, "images_height_A": [3.7, 2.59, 0.99, 0.62, 0.64, 0.52, 0.38, 0.26, -0.0], "images_eV": [0.35, 0.91, 1.17, 1.61, 1.63, 1.38, 1.07, 1.02, 0.48], "images_cell_moment_muB": [1.0, 1.0, 1.0, 1.0, 1.0, 1.0, 1.0, 1.0, 1.0]}, {"minimum_eV": 0.48, "height_A": 0.0, "nearest_neighbours_A": {"In": [2.75, 2.75]}}, {"hop": "climbed", "top_eV": 1.63, "images_height_A": [0.0, -0.26, -0.38, -0.52, -0.64, -0.62, -0.99, -2.59, -3.7], "images_eV": [0.48, 1.02, 1.07, 1.38, 1.63, 1.61, 1.17, 0.91, 0.35], "images_cell_moment_muB": [1.0, 1.0, 1.0, 1.0, 1.0, 1.0, 1.0, 1.0, 1.0]}, {"minimum_eV": 0.35, "height_A": -3.7, "nearest_neighbours_A": {"Se": [2.57], "In": [2.99, 2.99]}}, {"hop": "climbed", "top_eV": 0.56, "images_height_A": [-3.7, -3.73, -4.03, -4.3, -4.7, -5.62, -5.59, -5.45], "images_eV": [0.35, 0.38, 0.14, 0.49, 0.56, 0.07, 0.04, 0.0], "images_cell_moment_muB": [1.0, 1.0, 1.0, 1.0, 1.0, 3.0, 3.0, 3.0], "its_dips_relaxed": [{"minimum_eV": 0.13, "height_A": -3.97, "nearest_neighbours_A": {"Se": [2.67], "In": [2.84]}}]}, {"minimum_eV": 0.0, "height_A": -5.45, "nearest_neighbours_A": {"Se": [3.61, 3.61, 3.64]}}], "higher_paths_tops_eV": [1.67, 1.95, 2.01]}, "structures": {"about": "Cartesian positions in Å, from r²SCAN+rVV10, of the guest and of 24 of the sheet's atoms about its way.", "cell": [[16.03, 0.0, 0.0], [-8.015, 13.882, 0.0], [0.0, 0.0, 19.0]], "empty": ["In 0.00 2.31 1.39", "In 0.00 2.31 -1.39", "Se 2.00 1.16 2.67", "Se 2.00 1.16 -2.67", "Se 0.00 4.63 2.67", "Se 0.00 4.63 -2.67", "In 2.00 -1.16 1.39", "In 2.00 -1.16 -1.39", "Se 4.01 -2.31 2.67", "Se 4.01 -2.31 -2.67", "In 4.01 2.31 1.39", "In 4.01 2.31 -1.39", "Se -4.01 -2.31 2.67", "Se -4.01 -2.31 -2.67", "In -4.01 2.31 1.39", "In -4.01 2.31 -1.39", "Se -2.00 1.16 2.67", "Se -2.00 1.16 -2.67", "In 0.00 -4.63 1.39", "In 0.00 -4.63 -1.39", "In -2.00 -1.16 1.39", "In -2.00 -1.16 -1.39", "Se 0.00 -2.31 2.67", "Se 0.00 -2.31 -2.67"], "landing_from_above": ["Bi 0.00 0.02 5.46", "In 0.00 2.32 1.41", "In 0.00 2.31 -1.38", "Se 2.01 1.16 2.69", "Se 2.00 1.16 -2.66", "Se 0.00 4.63 2.68", "Se 0.00 4.62 -2.66", "In 2.00 -1.16 1.41", "In 2.00 -1.15 -1.38", "Se 4.01 -2.31 2.68", "Se 4.00 -2.31 -2.66", "In 4.01 2.32 1.38", "In 4.02 2.32 -1.40", "Se -4.01 -2.31 2.68", "Se -4.00 -2.31 -2.66", "In -4.01 2.32 1.38", "In -4.02 2.32 -1.40", "Se -2.01 1.16 2.69", "Se -2.00 1.16 -2.66", "In 0.00 -4.64 1.38", "In 0.00 -4.64 -1.41", "In -2.01 -1.16 1.41", "In -2.00 -1.15 -1.38", "Se 0.00 -2.33 2.68", "Se 0.00 -2.31 -2.66"], "top_of_the_path": ["Bi -0.72 0.95 0.49", "In 1.24 3.17 0.58", "In 0.07 2.50 -2.05", "Se 2.01 1.30 2.52", "Se 2.13 1.09 -2.82", "Se 0.06 4.59 2.53", "Se 0.02 4.92 -2.90", "In 1.92 -1.09 1.39", "In 1.97 -1.17 -1.38", "Se 3.92 -2.29 2.70", "Se 3.98 -2.31 -2.67", "In 4.18 2.30 1.40", "In 4.04 2.33 -1.40", "Se -4.29 -2.51 2.96", "Se -4.09 -2.35 -2.66", "In -4.03 2.22 1.42", "In -3.97 2.27 -1.39", "Se -2.17 0.89 2.76", "Se -2.04 1.06 -2.78", "In 0.02 -4.68 1.44", "In 0.00 -4.67 -1.34", "In -2.30 -1.56 1.58", "In -2.10 -1.29 -1.27", "Se -0.03 -2.37 2.70", "Se -0.07 -2.34 -2.58"]}, "run_times": ["relaxation with r²SCAN+rVV10 in our DFT code (4 atoms): 9 s on 8 vCPUs (AMD EPYC).", "starting structures, relaxed by the learned potential PET-MAD-S 1.6 (64 atoms): 29 s on 4 vCPUs (AMD EPYC).", "r²SCAN+rVV10 relaxations in our DFT code, with searches for lower electronic states, 25 runs (64 to 65 atoms): 48 to 864 s each on 16 vCPUs (AMD EPYC, Intel Xeon, Intel Xeon 6975P-C).", "a search for resting places and paths, by the learned potential PET-MAD-S 1.6 (65 atoms): 1,043 s on 8 vCPUs (Intel Xeon).", "r²SCAN+rVV10 climbing elastic band in our DFT code, with a search for lower electronic states at its top, 18 runs (65 atoms): 785 to 4,911 s each on 16 vCPUs (AMD EPYC, AMD EPYC 9755, Intel Xeon).", "single points in our DFT code, with searches for lower electronic states, by r²SCAN+rVV10, rev-vdW-DF2, RPBE, 6 runs (1 to 65 atoms): 51 to 1,274 s each on 16 vCPUs (AMD EPYC, Intel Xeon, Intel Xeon 6975P-C).", "HSE06+rVV10 single point in our DFT code, started from r²SCAN+rVV10's, with searches for lower electronic states, 2 runs (65 atoms): 23 to 29 s each on one H100.", "single points in our DFT code, with searches for lower electronic states, by r²SCAN+rVV10 (64 atoms): 63 s on 16 vCPUs (Intel Xeon).", "HSE06+rVV10 single point in our DFT code, started from r²SCAN+rVV10's, with searches for lower electronic states, 2 runs (1 to 64 atoms): 17 to 27 s each on one H200.", "r²SCAN+rVV10 relaxation of the solid metal in our DFT code (2 atoms): 22 s on 8 vCPUs (AMD EPYC)."]}